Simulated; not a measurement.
{"material": "amorphous Ge₁₅Se₅₀Te₃₅", "nominal_atomic_percent": {"Ge": 15.0, "Se": 50.0, "Te": 35.0}, "how_its_cells_were_made": "A learned potential (a NEP) cooled 6 melts of about 100 atoms (starting temperature 1200 K) at 0.7 K/ps, under 0.3 GPa, and another, PET-MAD, annealed them. VASP, in r²SCAN+rVV10 without spin, then relaxed each glass's atoms and volume at 0 K. The melts were cooled under a load, which was chosen to bring six trial glasses near their measured densities. So fast a quench leaves more disorder than a real glass has, and the composition may really crystallise or unmix.", "cell": "Number 6 of 6. One cell's values scatter about the glass's.", "atoms_in_the_cell": {"Ge": 15, "Se": 50, "Te": 35}, "structure": {"method": "A learned potential's quench, last relaxed in r²SCAN+rVV10 by our DFT code.", "cubic_cell_side_angstrom": 15.023, "positions_angstrom": {"Ge": [[9.96, 3.66, 1.82], [9.92, 8.49, 13.2], [1.7, 3.88, 8.34], [0.26, 11.01, 3.93], [12.87, 5.15, 3.28], [5.28, 1.79, 5.55], [5.27, 4.28, 3.88], [11.11, 13.72, 8.05], [14.21, 3.17, 5.91], [11.33, 1.47, 6.84], [7.13, 7.21, 13.22], [7.08, 1.54, 2.44], [2.9, 6.97, 0.21], [9.01, 1.17, 14.56], [0.08, 7.85, 2.1]], "Se": [[0.56, 5.84, 7.69], [6.0, 11.15, 11.02], [2.48, 9.33, 0.22], [8.35, 10.61, 6.27], [14.44, 14.56, 11.32], [10.23, 13.13, 10.15], [9.0, 0.63, 12.24], [12.31, 3.53, 1.64], [6.08, 0.08, 4.05], [5.43, 8.83, 13.73], [9.32, 5.67, 2.91], [0.13, 9.18, 0.14], [4.03, 4.39, 8.12], [1.39, 3.06, 10.52], [5.9, 5.32, 12.63], [1.68, 8.21, 9.85], [12.65, 1.73, 4.89], [13.95, 8.97, 7.56], [8.12, 10.43, 8.6], [9.68, 14.85, 6.47], [6.15, 3.63, 1.77], [10.35, 3.56, 7.58], [11.92, 11.8, 6.95], [1.33, 5.88, 1.62], [10.2, 3.16, 9.91], [9.12, 3.56, 14.63], [14.36, 1.99, 14.09], [4.15, 11.21, 9.57], [4.7, 11.96, 7.34], [14.99, 4.64, 4.21], [2.31, 9.58, 11.66], [6.8, 3.61, 5.59], [3.44, 2.88, 4.47], [8.36, 8.14, 11.42], [12.93, 10.62, 3.73], [1.01, 2.05, 6.89], [1.12, 8.77, 4.03], [4.3, 12.75, 14.24], [12.13, 7.65, 12.9], [12.6, 0.5, 8.55], [10.03, 10.78, 13.68], [0.99, 12.24, 2.03], [8.83, 7.12, 14.85], [12.81, 7.28, 2.21], [0.66, 12.09, 5.98], [6.99, 0.28, 0.44], [5.09, 6.77, 1.17], [9.38, 1.72, 3.09], [10.85, 0.02, 0.54], [11.33, 13.79, 13.6]], "Te": [[11.23, 5.68, 11.36], [4.59, 11.16, 3.54], [2.35, 13.73, 12.86], [5.96, 8.03, 8.1], [14.04, 4.27, 11.03], [0.24, 1.59, 1.35], [1.28, 10.09, 7.63], [10.43, 10.61, 9.77], [13.92, 13.59, 13.59], [6.84, 1.77, 11.55], [9.66, 8.49, 5.75], [13.58, 10.68, 11.51], [11.92, 12.8, 4.55], [13.15, 4.81, 7.65], [3.09, 13.36, 2.95], [2.95, 1.38, 13.2], [9.91, 9.65, 2.55], [6.38, 11.11, 1.47], [4.17, 7.74, 11.75], [4.93, 0.91, 7.95], [0.08, 12.38, 9.9], [14.61, 4.6, 13.72], [3.19, 13.97, 7.14], [4.64, 6.77, 3.7], [8.6, 12.0, 2.88], [6.18, 13.14, 12.58], [3.02, 1.84, 0.83], [11.67, 10.56, 0.6], [2.27, 5.85, 12.94], [7.85, 4.26, 10.89], [10.84, 5.3, 4.94], [8.09, 6.59, 7.2], [3.88, 6.66, 6.91], [13.74, 8.23, 10.0], [11.05, 7.36, 9.07]]}}, "density": {"method": "The volume that VASP's r²SCAN+rVV10 gave after the learned potential's quench.", "known_error": "It was about 4% under the measured density in 32 chalcogenide glasses and films.", "g_per_cm3": 4.65}, "thermal_conductivity": {"method": "Calculated by the harmonic theory of Allen and Feldman, in r²SCAN+rVV10 without spin, by our plane-wave PAW DFT code. That relaxed the cell's atoms again at its volume, to 0.003 eV/Å, and found its force constants by perturbation theory, at 300 eV and Γ. They were interpolated to 4×4×4 wavevectors, with the long-ranged forces of the Born charges. A mode's diffusivity sums its couplings to the others by the heat flux, and we gave that sum's delta function a Gaussian's standard deviation of 0.33 meV, which is four spacings of the lower half of the modes. The modes have Bose–Einstein statistics, and the structure is frozen at every temperature. Anharmonicity, the long free paths of sound waves, any electrons' heat and a film's interfaces are left out.", "known_error": "It usually reads low, and it failed its check on changes. For about 35 chalcogenide glasses and films at room temperature, it gave a median of about 0.75 of the measured value, and 0.6 to 1.15 for eight in ten. Most bulk selenides read about 0.7, as did Ge₂Sb₂Te₅, the best-measured film, while one laboratory's films and two Te-rich glasses mostly read high. It followed the changes among bulk Ge–Ga–Se glasses, but among like tellurides it did worse than assuming none. Other temperatures are unchecked, and many such glasses soften or crystallise below 600 K.", "cautions": ["Some of these results are doubtful; see the notes after them."], "at_300_k_w_per_m_k": 0.125, "along_x_y_and_z_at_300_k_w_per_m_k": [0.14, 0.109, 0.126], "by_temperature_w_per_m_k": {"100 K": 0.117, "150 K": 0.121, "200 K": 0.123, "250 K": 0.124, "300 K": 0.125, "400 K": 0.126, "500 K": 0.126, "600 K": 0.126}, "notes_on_the_results": {"cautions": ["In this cell, some interpolated modes away from Γ are imaginary, and are left out."]}}, "dielectric_response": {"method": "Perturbation theory in r²SCAN+rVV10 by our DFT code, on one shifted k-point, with the ions' part from the harmonic modes at Γ. One soft mode can dominate that part in a cell.", "known_error": "These weren't checked against measurements, and defect levels in a quenched cell's gap can inflate them. In 99 chalcogenide cells the electronic constant was a median 6% above that of a method in VASP, and the static one 9%.", "electronic_dielectric_constant": 9.07, "static_dielectric_constant": 16.4, "mean_born_charges_e": {"Ge": 2.5, "Se": -1.13, "Te": 0.54}}, "run_times": ["r²SCAN+rVV10 relaxation, perturbation theory with a field and Allen–Feldman sums in our DFT code (100 atoms): 3,430 s on 16 vCPUs (AMD EPYC)."]}